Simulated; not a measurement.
{"formula": "Mg2PN3", "space_group": "Cmc2_1", "property": "Bader charges", "method": {"name": "r²SCAN, with Bader's analysis of the density", "program": "our DFT code", "known_error": "In our tests on over 100 crystals, our DFT code's and VASP's mean charges of an element differed by 0.01 e in the median, and by about 0.3 e at most, in perchlorates, where our DFT code's match a calculation with all the electrons."}, "notes": ["A Bader charge is not an oxidation state: in a salt it's usually smaller, and in an alloy it also counts how the atoms share the space.", "Our own script averages the atoms' charges, and gives any maximum of the density on a bond between two like atoms of a non-metal or metalloid to those atoms.", "The remaining notes are on the crystal's structure and ground state.", "The gap in r²SCAN is typically 20 to 30% too narrow, by our tests."], "values": {"mean_charges_e": {"Mg": 1.71, "P": 3.56, "N": -2.33}, "mean_basin_volumes_Å3": {"Mg": 5.1, "P": 3.5, "N": 17.0}}, "structure": {"cell": {"a": 9.724, "b": 5.653, "c": 4.707}, "sites": [["Mg", "8b", 0.1633, 0.1662, 0], ["P", "4a", 0, 0.338, 0.4778], ["N", "4a", 0, 0.3901, 0.1233], ["N", "8b", 0.1405, 0.1969, 0.5496]], "relaxed_in": "r²SCAN", "starting_structure": "a calculated one from the Materials Project"}, "ground_state": {"method": "r²SCAN", "program": "our DFT code", "energy_above_hull_meV_per_atom": 0, "magnetic_order": "none"}, "run_times": {"this_property": ["Our DFT code, r²SCAN single point with Bader charges (12 atoms, 288 k-points): 32 s on 4 vCPUs (Intel Xeon)."]}}